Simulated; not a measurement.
{"formula": "K3Sr2PaS6", "space_group": "C2/m", "property": "spin–orbit splittings at the band edges", "method": {"name": "r²SCAN with spin–orbit coupling", "program": "dft", "known_error": "In our tests on 11 semiconductors with no atom heavier than tellurium, r²SCAN's split-off energies were typically 5% under the measured ones (in Carrier and Wei, arXiv:cond-mat/0403409), while its gaps are usually too narrow, and its spin splittings have had only one test against measurement (Sakano et al., arXiv:1205.3005)."}, "notes": ["The bands, and so the gap, were made self-consistent with spin–orbit coupling, with no atom moved.", "The crystal has an inversion, which with time reversal keeps every level twofold, so no band's spins are split.", "Coordinates of k are in the reciprocal axes of the conventional cell.", "The remaining notes are on the crystal's structure and ground state.", "Few compounds of Pa have been made, so a missing competing phase is likelier than usual.", "The gap in r²SCAN+rVV10 is typically 20 to 30% too narrow, by our tests.", "With spin–orbit coupling a gap in r²SCAN+rVV10 is usually too narrow, so it needn't be nearer the real one than the gap without."], "structure": {"cell": {"a": 7.319, "b": 12.659, "c": 7.633, "beta": 108.74}, "sites": [["K", "2a", 0, 0, 0], ["K", "4g", 0, 0.3279, 0], ["Sr", "4h", 0, 0.1662, 0.5], ["Pa", "2d", 0, 0.5, 0.5], ["S", "4i", 0.2699, 0, 0.7098], ["S", "8j", 0.2212, 0.3488, 0.7101]], "relaxed_in": "r²SCAN+rVV10", "starting_structure": "a calculated one from the Alexandria database"}, "values": {"r²SCAN_gap_without_the_coupling_eV": 2.38, "r²SCAN_gap_with_the_coupling_eV": 2.26, "valence_top_at": "zone-boundary point k = (0.5, 0.5, −0.5)", "conduction_bottom_at": "zone-boundary point k = (0, 0, 0.5)", "valence_spin_splitting_meV": 0, "valence_spin_splitting_coefficient_α_eV_Å": 0, "conduction_spin_splitting_meV": 0, "conduction_spin_splitting_coefficient_α_eV_Å": 0}, "ground_state": {"method": "r²SCAN+rVV10", "program": "dft", "energy_above_hull_meV_per_atom": 0, "magnetic_order": "none"}, "notes_on_the_results": {"notes": ["Without the coupling, neither edge is a threefold level that lies clear of the other bands, so no split-off energy is given."]}, "run_times": {"this_property": ["r²SCAN single point, 2 runs (12 atoms): 13 s (30 k-points) and 24 s (5×5×5 k-mesh) on 4 vCPUs (AMD EPYC).", "r²SCAN single point with band energies (12 atoms, 30 k-points, bands at 78 k-points): 29 s on 16 vCPUs (Intel Xeon).", "r²SCAN single point with band energies, 2 runs (12 atoms, 30 k-points): 8 s (bands at 10 k-points) and 11 s (bands at 26 k-points) on 4 vCPUs (AMD EPYC).", "r²SCAN+SOC single point with band energies (12 atoms, 30 k-points, with a search for the band edges over many further k-points): 16 s on 16 vCPUs (AMD EPYC).", "Together these used 16 vCPU-minutes."]}}